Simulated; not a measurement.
{"formula": "YPd4In8", "space_group": "I4/mmm", "property": "optical response and colour of a metal", "method": {"name": "r²SCAN", "program": "dft", "known_error": "In our tests on 21 metals, its reflectance near 633 nm missed the measured one by 4 percentage points in the median, but by 19 to 28 in copper, TiN and AuAl₂, and in an earlier test by 38 in VN."}, "notes": ["The spectrum is that of independent particles, without local fields or spin–orbit coupling. The free electrons' damping isn't calculated, but taken as 0.1 eV. The transitions between bands are smeared by 0.1 eV, and their lifetimes, which would smooth peaks and dips, are left out.", "A reflectance is a flat surface's at normal incidence, and the colour is that of its mirror reflection in daylight. They and ε are means over polarisations. The film is free-standing and has that mean ε, and the sunlight is AM1.5G. The sphere is far smaller than the wavelength, and a value for a range is a mean over photon energy.", "The lowest plasmon is taken as the first energy at which ε₁ rises through zero with an ε₂ under 2, or under 5 if that zero is sharp. The strongest peak of energy loss can lie far higher. Over 8 eV ε₁ often grazes zero, so the plasmon can be many eV wide, and another zero could have counted. Its energy hasn't been tested against measurement."], "values": {"unscreened_plasma_energy_of_free_electrons_eV": 4.53, "least_unscreened_plasma_energy_over_polarisations_eV": 4.34, "polarisation_of_plasmon_and_onset": "none, as they are those of the mean ε", "lowest_plasmon_eV": 12.11, "interband_onset_eV": null, "reflectance_percent": {"450 nm": 57, "550 nm": 60, "633 nm": 60, "650 nm": 61}, "permittivity_at_633_nm": {"ε1": -5.4, "ε2": 23}, "interband_ε2": {"0.5 eV": 62, "0.75 eV": 38, "1 eV": 37, "1.25 eV": 32, "1.5 eV": 32, "2 eV": 22, "3 eV": 14, "5 eV": 7.7}, "plasmonic_quality_−ε1/ε2_at_633_nm": 0.24, "colour_CIELAB": {"L*": 82, "a*": -1, "b*": 2, "C*": 2}, "sunlight_absorbed_by_an_opaque_piece_percent": 37, "daylight_through_a_10_nm_film_percent": 20, "width_of_hyperbolic_range_eV": 0.0, "absorption_of_a_small_sphere_in_water_um2_per_um3": {"400 to 700 nm": 15, "700 to 1350 nm": 4.4}, "mean_interband_ε2_from_800_to_2500_nm": 37}, "structure": {"cell": {"a": 9.502, "c": 5.839}, "sites": [["Y", "2a", 0, 0, 0], ["Pd", "8f", 0.25, 0.25, 0.25], ["In", "8i", 0.3368, 0, 0], ["In", "8j", 0.2799, 0.5, 0]], "relaxed_in": "r²SCAN", "starting_structure": "a guess, made by putting other elements into a known structure and scaling its cell"}, "ground_state": {"method": "r²SCAN", "program": "dft", "energy_above_hull_meV_per_atom": 80, "magnetic_order": "none"}, "notes_on_the_results": {"notes": ["The free electrons' plasma energy is 4.53 eV (4.6 across c and 4.3 along c). With the transitions between bands, the lowest plasmon lies at 12.11 eV, where the mean ε₁ rises through zero and ε₂, with the free electrons' part, is 0.84.", "The mean ε₂ of the transitions between bands is already over 1 at 0.3 eV, the lowest energy that is looked at, so no onset is given. A clear window, in which it stays under 1 just above the plasmon, is looked for only where the plasmon lies under 5 eV.", "The absorption of a small sphere of it in water has no strong, clear peak between 0.5 and 5 eV, but rises to 69 μm² per μm³ by 5 eV. The sphere's plasmon needs ε₁ near −3.5 and a small ε₂.", "From 0.92 eV to 1.51 eV, ε₁ is negative for one polarisation and positive for another. But to count as hyperbolic it has to be larger in size than ε₂ in both, and no such range is 0.05 eV wide. Within that stretch it comes nearest at 1.36 eV, where ε is −6.9 + 32i across c and 6.5 + 32i along c."]}, "run_times": {"this_property": ["r²SCAN single point with independent-particle optics (13 atoms, 256 k-points, 128-point k-mesh for the optics, 197 bands, k·p interpolation between the k-points): 4.1 min on 4 vCPUs (Intel Xeon)."]}}